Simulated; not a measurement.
{"material": "amorphous SiO₂/largely crystalline HfO₂ with an oxide layer of 75% Be and 25% Th", "family": "dipole layers between amorphous silica and largely crystalline hafnia", "design": {"dopant": "Be", "codopant": "Th", "share": 25}, "added_cations_1e14_per_cm2": {"Be": 5.44, "Th": 1.81}, "method": "Learned potentials made this structure. NEP89 quenched the two films, and PET-MAD relaxed them, and then, with every mass set to 25 u, melted the middle of the stack at 5000 K, held it at 3200 K for 4.5 ps, cooled it to 1400 K in 9 ps and then to 100 K, and relaxed it. r²SCAN at 500 eV (PAW, Γ point, dipole correction) then relaxed it for up to 12 steps, towards 0.12 eV/Å. Atoms tagged 0 stayed where the potentials put them, and those tagged 2 moved as one body. The undoped stacks' and crystalline oxides' values were calculated beforehand in the DFT code, with the same PAW files. A threshold shift is the vacuum step of a blank, which is the same stack with a layer of HfO₂, less this stack's.", "check_against_measurements": "This method missed its check: for six elements, differences between mean shifts were 0.32 V off, where 0.25 was allowed and predicting no change gives 0.44. That supports a large change's direction, and not its size. The other quantities are unchecked. No measured shift was compared for Be. No measured shift was compared for Th.", "limits": "There is no silicon channel, gate metal or fixed charge, and the layer was put at the interface by hand. The potentials have no explicit long-range electrostatics. PET-MAD's energies favour large dipoles more than r²SCAN's do, so it probably exaggerates differences between layers. The slab's free faces can set its gap. The melt's height is fixed by an assumed volume for each oxide, which the added thickness mostly repeats.", "note": "This is one small glass. Its step scatters from glass to glass by 0.6 to 1.2 V, depending on the layer, so only the mean of many is a prediction. A state's shares are as the DFT code divides it among the atoms, and another division would give other shares.", "zero_of_the_shifts": "The blank only adds HfO₂ to HfO₂, which should shift nothing, yet its vacuum step lies 0.26 ± 0.05 V from that of the stack with no layer, for an unknown cause. So the zero of these shifts is unsure by about that much, and those from the blank were mostly more negative than the measured ones. This layer's mean shift is negative from the blank and positive from the stack with no layer, so the calculation doesn't show which way it moves a threshold.", "threshold_shift_of_all_cells_V": {"mean": -0.109, "standard_error": 0.065, "cells": 127, "mean_from_the_stack_with_no_layer": 0.157}, "r2SCAN": {"vacuum_step_hafnia_less_silica_eV": -1.895, "slab_gap_eV": 4.059, "highest_filled_state_shares": {"Si": 0.03, "O": 0.94, "Hf": 0.0, "Be": 0.03, "Th": 0.0}, "lowest_empty_state_shares": {"Si": 0.0, "O": 0.4, "Hf": 0.6, "Be": 0.0, "Th": 0.0}, "threshold_shift_V": 0.499, "largest_force_left_eV_per_angstrom": 0.082, "dopants": {"Be": {"effective_coordination_number": 3.13, "oxygen_bond_angstrom": 1.584, "share_of_its_oxygens_on_Si": 0.53, "share_of_its_oxygens_on_Hf": 0.41}, "Th": {"effective_coordination_number": 4.69, "oxygen_bond_angstrom": 2.303, "share_of_its_oxygens_on_Si": 0.55, "share_of_its_oxygens_on_Hf": 0.55}}, "Si_O_Si_bridges": 40, "oxygens_on_one_Si": 16, "O_O_bonds": 0}, "structure_from_the_learned_potentials": {"cell_angstrom": [10.5, 10.5, 28.0], "elements": "Si O O Si O O O O O O O O O O Si O O O O Si O Si O Si O O O Si O O Si O Si Si O O O O O Si O O Si Si Si Si Si O O O O O O Si Si O O O Si Si Si Si O O O O O O Si Si O O O O Hf O O Hf Hf O O Hf O O O O O Hf Hf O O Hf Hf O O Hf O O O O O Hf O O O Hf Hf Hf O O Hf O O O Hf O O O O O O O O Hf O Hf Hf Hf Hf O O O O O O O O Hf Hf Hf Hf O O O Be Be O Th O O O Be O O O Be O Be O O Be Th", "tags": "100111110011010010000000101011011001100100010100000110010011110011111001221221222221111112221121211121212221121212221122112211212111221212221111111111111111111111", "positions_angstrom": [[5.706, 5.937, 9.838], [6.033, 1.217, 6.29], [3.886, 8.082, 8.606], [9.538, 3.36, 13.171], [10.494, 5.12, 9.81], [8.929, 0.172, 12.781], [9.479, 1.031, 10.003], [6.4, 4.713, 10.726], [4.447, 2.524, 8.016], [1.002, 2.716, 5.253], [5.862, 2.824, 12.791], [4.361, 3.24, 10.771], [8.086, 0.843, 7.975], [1.292, 7.95, 9.609], [3.244, 1.565, 8.546], [6.092, 9.52, 7.822], [2.662, 8.524, 11.752], [9.304, 9.105, 8.024], [6.905, 5.936, 6.018], [1.547, 9.244, 5.857], [5.449, 5.414, 8.269], [9.769, 4.477, 8.485], [0.288, 3.91, 7.385], [2.596, 6.413, 5.98], [8.957, 6.936, 15.759], [10.462, 9.365, 5.577], [8.367, 9.394, 10.201], [6.982, 0.121, 6.992], [0.219, 2.309, 13.502], [4.384, 6.438, 10.642], [2.14, 1.703, 5.868], [6.854, 2.141, 10.388], [5.012, 7.227, 14.193], [4.805, 9.402, 8.793], [7.857, 9.764, 5.924], [8.838, 3.345, 9.151], [0.05, 9.016, 11.799], [8.753, 5.523, 7.795], [1.642, 5.239, 5.382], [2.87, 2.812, 11.155], [5.622, 3.816, 6.117], [9.032, 7.354, 5.961], [8.516, 5.862, 6.231], [7.585, 7.722, 15.492], [4.952, 2.414, 6.466], [8.485, 2.324, 10.333], [9.152, 8.893, 6.389], [4.192, 6.049, 5.96], [2.104, 0.169, 5.316], [2.278, 7.878, 5.275], [9.487, 4.816, 5.37], [2.5, 1.796, 9.95], [4.467, 8.164, 15.439], [5.515, 5.344, 6.633], [2.284, 7.912, 8.357], [5.266, 9.442, 10.418], [2.138, 6.531, 7.535], [2.01, 1.713, 7.504], [8.895, 10.343, 9.016], [1.229, 8.036, 11.222], [0.604, 5.071, 11.316], [5.925, 3.244, 11.209], [3.814, 0.082, 8.384], [1.738, 9.137, 7.46], [1.069, 6.531, 11.748], [8.744, 2.797, 11.864], [6.812, 7.096, 9.722], [4.899, 8.059, 12.731], [5.815, 9.293, 11.988], [0.465, 4.179, 5.795], [3.65, 2.209, 5.518], [7.293, 8.607, 12.014], [7.333, 10.09, 22.681], [2.085, 3.079, 22.698], [7.567, 8.316, 18.708], [2.085, 10.083, 22.686], [4.528, 6.576, 22.747], [2.005, 8.203, 18.677], [5.957, 3.079, 21.207], [9.772, 3.083, 22.744], [7.332, 3.086, 22.674], [0.712, 10.084, 21.214], [9.774, 6.586, 22.738], [0.844, 6.503, 19.099], [1.836, 4.022, 11.279], [6.714, 7.83, 16.912], [6.146, 3.199, 19.026], [5.323, 2.806, 17.166], [7.692, 4.646, 18.598], [2.085, 6.586, 22.697], [4.528, 3.074, 22.742], [0.714, 3.085, 21.223], [2.367, 4.875, 18.497], [10.196, 0.017, 15.135], [10.098, 4.834, 20.929], [0.078, 10.277, 17.052], [2.121, 8.331, 20.734], [0.67, 8.251, 17.134], [1.213, 10.119, 19.082], [7.061, 1.608, 16.947], [7.369, 8.333, 20.729], [10.232, 6.326, 17.206], [10.096, 8.335, 20.923], [3.371, 6.603, 18.849], [2.124, 4.836, 20.741], [8.627, 8.334, 22.311], [3.377, 1.326, 22.32], [7.94, 1.145, 18.628], [5.39, 0.698, 15.291], [7.371, 4.841, 20.725], [2.48, 1.497, 18.589], [4.528, 10.076, 22.745], [8.696, 6.533, 18.578], [9.774, 10.084, 22.737], [8.624, 1.334, 22.308], [7.368, 1.334, 20.723], [4.291, 1.014, 17.69], [6.102, 6.643, 19.039], [10.096, 1.337, 20.924], [4.841, 1.327, 20.923], [7.752, 9.268, 15.105], [6.927, 4.243, 16.72], [4.846, 4.83, 20.932], [3.377, 8.326, 22.32], [8.751, 3.051, 19.16], [4.803, 7.039, 17.467], [8.624, 4.834, 22.312], [3.858, 10.183, 16.134], [5.958, 10.08, 21.212], [1.006, 3.103, 18.915], [9.789, 1.536, 17.589], [3.516, 3.234, 18.317], [2.121, 1.338, 20.735], [4.845, 8.328, 20.929], [9.385, 4.345, 17.135], [7.334, 6.585, 22.691], [1.413, 5.312, 16.868], [0.715, 6.584, 21.22], [5.963, 6.58, 21.217], [3.38, 4.827, 22.325], [4.48, 1.704, 13.761], [6.502, 10.044, 19.109], [3.654, 8.803, 17.699], [4.336, 5.263, 16.768], [8.303, 4.001, 15.964], [10.006, 3.014, 18.148], [8.58, 3.384, 14.519], [0.896, 0.299, 13.257], [1.967, 0.571, 16.865], [2.944, 0.219, 14.423], [8.895, 9.744, 18.189], [4.252, 4.772, 15.261], [6.601, 6.962, 14.464], [10.131, 4.737, 12.585], [4.391, 3.179, 15.241], [8.846, 9.492, 11.766], [2.854, 1.913, 12.508], [3.851, 7.514, 11.557], [5.735, 0.155, 12.825], [4.265, 5.823, 14.144], [7.462, 8.16, 10.472], [7.771, 0.779, 14.493]]}, "structure_after_r2SCAN": {"cell_angstrom": [10.5, 10.5, 28.0], "elements": "Si O O Si O O O O O O O O O O Si O O O O Si O Si O Si O O O Si O O Si O Si Si O O O O O Si O O Si Si Si Si Si O O O O O O Si Si O O O Si Si Si Si O O O O O O Si Si O O O O Hf O O Hf Hf O O Hf O O O O O Hf Hf O O Hf Hf O O Hf O O O O O Hf O O O Hf Hf Hf O O Hf O O O Hf O O O O O O O O Hf O Hf Hf Hf Hf O O O O O O O O Hf Hf Hf Hf O O O Be Be O Th O O O Be O O O Be O Be O O Be Th", "tags": "100111110011010010000000101011011001100100010100000110010011110011111001221221222221111112221121211121212221121212221122112211212111221212221111111111111111111111", "positions_angstrom": [[5.747, 5.927, 9.811], [6.033, 1.217, 6.29], [3.886, 8.082, 8.606], [9.687, 3.187, 13.036], [10.5, 5.077, 9.826], [9.09, 0.136, 12.646], [9.571, 1.027, 9.91], [6.472, 4.7, 10.672], [4.447, 2.524, 8.016], [1.002, 2.716, 5.253], [5.941, 2.76, 12.658], [4.423, 3.236, 10.663], [8.086, 0.843, 7.975], [1.29, 7.893, 9.6], [3.244, 1.565, 8.546], [6.092, 9.52, 7.822], [2.69, 8.495, 11.72], [9.304, 9.105, 8.024], [6.905, 5.936, 6.018], [1.547, 9.244, 5.857], [5.449, 5.414, 8.269], [9.769, 4.477, 8.485], [0.288, 3.91, 7.385], [2.596, 6.413, 5.98], [9.205, 6.595, 15.492], [10.462, 9.365, 5.577], [8.393, 9.409, 10.179], [6.982, 0.121, 6.992], [0.411, 2.169, 13.252], [4.414, 6.403, 10.606], [2.14, 1.703, 5.868], [6.899, 2.098, 10.287], [5.23, 7.012, 14.012], [4.805, 9.402, 8.793], [7.857, 9.764, 5.924], [8.83, 3.322, 9.065], [0.078, 8.882, 11.76], [8.753, 5.523, 7.795], [1.642, 5.239, 5.382], [2.959, 2.8, 11.123], [5.622, 3.816, 6.117], [9.032, 7.354, 5.961], [8.516, 5.862, 6.231], [7.848, 7.417, 15.235], [4.952, 2.414, 6.466], [8.53, 2.283, 10.233], [9.152, 8.893, 6.389], [4.192, 6.049, 5.96], [2.104, 0.169, 5.316], [2.278, 7.878, 5.275], [9.487, 4.816, 5.37], [2.522, 1.755, 9.967], [4.773, 7.967, 15.272], [5.515, 5.344, 6.633], [2.284, 7.912, 8.357], [5.294, 9.426, 10.416], [2.138, 6.531, 7.535], [2.01, 1.713, 7.504], [8.919, 10.347, 8.986], [1.272, 7.935, 11.202], [0.66, 5.003, 11.306], [5.99, 3.22, 11.099], [3.814, 0.082, 8.384], [1.738, 9.137, 7.46], [1.172, 6.444, 11.756], [8.824, 2.76, 11.74], [6.84, 7.096, 9.68], [5.0, 7.963, 12.639], [5.929, 9.2, 11.937], [0.465, 4.179, 5.795], [3.65, 2.209, 5.518], [7.4, 8.51, 11.971], [7.67, 9.74, 22.431], [2.422, 2.729, 22.448], [7.903, 7.965, 18.458], [2.422, 9.733, 22.436], [4.865, 6.226, 22.497], [2.277, 7.87, 18.44], [6.294, 2.729, 20.957], [10.109, 2.733, 22.494], [7.669, 2.736, 22.424], [1.049, 9.734, 20.965], [10.111, 6.236, 22.488], [1.143, 6.153, 18.828], [1.91, 3.987, 11.241], [7.013, 7.499, 16.678], [6.452, 2.811, 18.786], [5.609, 2.364, 16.912], [7.969, 4.303, 18.364], [2.421, 6.236, 22.447], [4.865, 2.724, 22.492], [1.051, 2.735, 20.974], [2.718, 4.584, 18.182], [10.5, -0.214, 14.923], [10.434, 4.484, 20.679], [0.386, 9.94, 16.816], [2.458, 7.981, 20.485], [0.968, 7.916, 16.86], [1.499, 9.781, 18.838], [7.464, 1.259, 16.742], [7.706, 7.983, 20.48], [10.521, 5.996, 16.929], [10.432, 7.985, 20.673], [3.666, 6.323, 18.677], [2.461, 4.486, 20.492], [8.964, 7.984, 22.062], [3.714, 0.976, 22.07], [8.308, 0.796, 18.428], [5.578, 0.708, 15.284], [7.708, 4.491, 20.476], [2.758, 1.188, 18.368], [4.864, 9.726, 22.495], [9.008, 6.195, 18.322], [10.111, 9.734, 22.488], [8.961, 0.984, 22.059], [7.704, 0.984, 20.473], [4.566, 0.626, 17.606], [6.425, 6.301, 18.807], [10.433, 0.987, 20.675], [5.178, 0.977, 20.673], [8.033, 8.967, 14.879], [7.13, 3.912, 16.509], [5.183, 4.48, 20.682], [3.713, 7.976, 22.07], [9.066, 2.725, 18.933], [5.081, 6.805, 17.298], [8.961, 4.484, 22.062], [4.113, 9.922, 15.947], [6.295, 9.73, 20.962], [1.321, 2.806, 18.678], [10.161, 1.196, 17.417], [3.814, 2.902, 17.992], [2.458, 0.989, 20.485], [5.181, 7.978, 20.679], [9.629, 4.019, 16.903], [7.671, 6.235, 22.441], [1.672, 4.953, 16.59], [1.052, 6.234, 20.97], [6.3, 6.23, 20.967], [3.716, 4.477, 22.075], [4.648, 1.598, 13.648], [6.846, 9.697, 18.864], [3.912, 8.52, 17.504], [4.445, 5.118, 16.587], [8.514, 3.713, 15.787], [10.318, 2.697, 17.932], [8.756, 3.077, 14.384], [1.15, 0.164, 13.071], [2.273, 0.248, 16.638], [3.233, 0.01, 14.218], [9.229, 9.388, 17.946], [4.41, 4.596, 15.108], [6.82, 6.702, 14.206], [10.224, 4.638, 12.588], [4.572, 3.029, 15.126], [8.957, 9.418, 11.711], [3.015, 1.898, 12.469], [3.906, 7.495, 11.499], [5.912, 0.033, 12.826], [4.431, 5.64, 13.972], [7.548, 8.123, 10.42], [7.99, 0.551, 14.408]]}, "run_times": ["melt and quench of 2 cells with the learned potential PET-MAD, 64 runs (162 atoms): 2,350 to 7,315 s each on 4 vCPUs (AMD EPYC, Intel Xeon).", "r²SCAN relaxation, 128 runs (162 atoms): 141 to 1,270 s each on 16 vCPUs (AMD EPYC, Intel Xeon).", "HSE06 single point, 4 runs (162 atoms): 645 to 1,052 s each on 16 vCPUs (AMD EPYC, Intel Xeon)."]}